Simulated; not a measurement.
{"formula": "Cd4SeS3", "space_group": "Pmn2_1", "property": "self-trapping of a carrier as a small polaron", "of": {"carrier": "electron"}, "method": {"name": "r²SCAN+rVV10 supercell at one k-point, searched from several distortions in PBEsol, with the carrier's self-interaction avoided by taking its energy from an orbital of the distorted, neutral cell and its forces from a run with a twentieth of it", "program": "VASP 6.6.1, with our DFT code for the permittivities", "known_error": "In 34 cases in oxides and halides, of which only three were free holes, it agreed with measurement on whether a carrier traps itself."}, "notes": ["A starting distortion around a single atom was calculated for Cd, and for no other element.", "Only a few of the crystal's bonds and sites were distorted, so a trap elsewhere isn't ruled out.", "The remaining notes are on the crystal's structure and ground state.", "The gap in r²SCAN+rVV10 is typically 20 to 30% too narrow, by our tests."], "values": {"trapping_energy_eV": 0.0}, "structure": {"cell": {"a": 8.371, "b": 7.25, "c": 6.812}, "sites": [["Cd", "2a", 0, 0.163, 0], ["Cd", "2a", 0, 0.8217, 0.4838], ["Cd", "4b", 0.2439, 0.6624, 0.9828], ["Se", "2a", 0, 0.1649, 0.6116], ["S", "2a", 0, 0.8295, 0.1113], ["S", "4b", 0.2491, 0.3342, 0.1104]], "relaxed_in": "r²SCAN+rVV10", "starting_structure": "a calculated one from the Alexandria database"}, "ground_state": {"method": "r²SCAN+rVV10", "program": "our DFT code", "energy_above_hull_meV_per_atom": 2, "magnetic_order": "none"}, "notes_on_the_results": {"notes": ["The supercell has 48 atoms, and its images lie 9.9 Å apart. In that cell, at one mean-value k-point, away from Γ, VASP relaxed four starting distortions with PBEsol, in which none bound the electron, and then the likeliest of them with r²SCAN+rVV10. In r²SCAN+rVV10, at that k-point, the undistorted cell's lowest empty orbital is 43% on Cd, 42% on S and 15% on Se, counting only what lies within spheres about the atoms, which would miss much of it if it is s-like.", "No self-trapped electron was found. From the likeliest starting structure it spread too far to count as localised in both functionals, even when the forces that it exerts on the atoms were artificially increased. So the trapping energy is given as 0. A large polaron, wider than the cell, isn't ruled out."]}, "run_times": {"this_property": ["Our DFT code, r²SCAN single point, 2 runs (16 atoms): 15 s (24 k-points) and 40 s (96 k-points) on 4 vCPUs (AMD EPYC).", "Our DFT code, r²SCAN single point with band energies (16 atoms, 24 k-points, bands at 72 k-points): 18 s on 16 vCPUs (AMD EPYC).", "Our DFT code, r²SCAN single point with band energies (16 atoms, 24 k-points, bands at 5 k-points): 21 s on 4 vCPUs (AMD EPYC).", "Our DFT code, r²SCAN DFPT Γ-point phonons, permittivity and Born charges with their ground state (16 atoms, 36 k-points, 100-point k-mesh for the density and further k-points of its own for the field's response): 7.2 min on 4 vCPUs (Intel Xeon 6975P-C).", "pydefect, finite-size charge corrections: 2 s on 4 vCPUs (AMD EPYC)."]}}